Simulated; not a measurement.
{"formula": "TlAg2CoF8", "space_group": "P2/m", "property": "effective masses", "method": {"name": "r²SCAN+U without spin–orbit coupling or phonons, as the bare bands' conductivity masses, averaged over each edge's carriers at 300 K", "program": "The DFT code and BoltzTraP2 26.3.1"}, "notes": ["A carrier's mass is the harmonic mean over directions.", "The distance to the next band is the least at one k-point, among the states within 0.1 eV of the edge.", "Spin–orbit coupling on its heavy atoms can change the masses markedly.", "The moments are held in their order, which a real crystal may have lost at 300 K. Another order, even of nearly the same energy, can halve or double a heavy mass.", "Values are capped at 50 mₑ. A heavier mass is only rough, and the interpolation's noise can make it far too light.", "These masses can depend strongly on the U, and with the same U two codes differed by a quarter in one of our tests. Real carriers in such a crystal may hop as small polarons, which are left out.", "The remaining notes are on the crystal's structure and ground state.", "In our tests on five chlorides and bromides, the gap in r²SCAN with a U was up to 1.5 eV too narrow. We have tested no fluoride, whose gap may be several eV too narrow.", "r²SCAN+U can choose the wrong magnetic order, or give one to a crystal that really has none."], "caution": "Some of these results are doubtful; see the notes after them.", "values": {"electron_mass_mₑ": "over 50", "electron_masses_by_direction_mₑ": {"at 6° from [101]": "over 50", "along b": "over 50", "at 4° from [10−1]": "over 50"}, "electron_density_of_states_mass_mₑ": 26, "effective_density_of_conduction_states_at_300_K_per_cm3": 3.4e+21, "distance_to_the_next_conduction_band_of_its_spin_eV": 0.2, "hole_mass_mₑ": 11, "hole_masses_by_direction_mₑ": {"at 5° from [10−1]": 6.9, "at 2° from [101]": 14, "along b": 15}, "hole_density_of_states_mass_mₑ": 19, "effective_density_of_valence_states_at_300_K_per_cm3": 2.2e+21, "distance_to_the_next_valence_band_of_its_spin_eV": 0.0}, "structure": {"cell": {"a": 5.081, "b": 6.66, "c": 5.326, "beta": 91.05}, "sites": [["Tl", "1a", 0, 0, 0], ["Ag", "2l", 0.5, 0.2729, 0.5], ["Co", "1b", 0, 0.5, 0], ["F", "2m", 0.3193, 0, 0.2567], ["F", "2n", 0.2871, 0.5, 0.2118], ["F", "4o", 0.1532, 0.2742, 0.8027]], "relaxed_in": "r²SCAN+U (U = 2.3 eV on Co)", "starting_structure": "a calculated one from the Alexandria database"}, "ground_state": {"method": "r²SCAN+U", "program": "dft", "energy_above_hull_meV_per_atom": 34, "magnetic_order": "antiferromagnetic"}, "notes_on_the_results": {"notes": ["Electrons: 130 mₑ at 6° from [101], 170 along b and 630 at 4° from [10−1], with a harmonic mean of 200. Their density-of-states mass, with all bands and valleys, is 26.3 mₑ. At the edge's own wavevector, the next band of its spin lies 0.38 eV higher. Among the states within 0.1 eV of the edge, that vertical distance falls to about 0.20 eV.", "The gap of these bands, 0.89 eV, is well under HSE06's, 2.27, but HSE06 can overstate the gaps of such compounds, so either may be the nearer.", "The magnetic cell is twice as large as the crystal's primitive cell. That folds the bands, so the next band can be the same one, brought from another wavevector."], "on_the_method": {"known_error": "We have no test on magnets or on bands as narrow as its electrons' and holes', whose masses depend strongly on the functional and the U, and whose real carriers often hop as small polarons."}}, "run_times": {"this_property": ["r²SCAN+U single point with band energies, 6 runs (24 atoms, 112 k-points, spin-polarised): from 24 s (bands at 2 k-points) to 1.9 min (bands at 320 k-points) on 16 vCPUs, summing to 6.9 min.", "BoltzTraP2, band interpolation and Boltzmann transport (24 atoms, 22 bands, 556 irreducible k-points): 6 s on 4 vCPUs (Intel Xeon).", "Together these used 1.9 vCPU-hours."]}}